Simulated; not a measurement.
{"formula": "TlPaF6", "space_group": "R-3m", "property": "electric field gradients and quadrupole couplings", "method": {"name": "r²SCAN", "program": "dft", "known_error": "In our tests on 74 crystals, 83 quadrupole couplings of various elements lay typically 10% from the measured ones, and within 25% four times in five, though small ones can be far off."}, "notes": ["The gradients are for atoms at rest. Vzz is the tensor's principal value of largest size. The gradients are calculated with harder PAW data than usual, which can change the gradients at elements other than Pa by about a tenth.", "Spin–orbit coupling is left out, which can move the gradients at and beside Tl and Pa. In our tests it moved some heavy elements' by next to nothing, and Bi's in Bi₂Se₃ by over half.", "The remaining notes are on the crystal's structure and ground state.", "Few compounds of Pa have been made, so a missing competing phase is likelier than usual.", "Where empty 5f levels set the gap, that in r²SCAN can be far narrower than a hybrid functional's, and we haven't tested it against measurement."], "structure": {"cell": {"a": 7.968, "c": 8.156}, "sites": [["Tl", "3a", 0, 0, 0], ["Pa", "3b", 0, 0, 0.5], ["F", "18h", 0.1212, 0.8788, 0.6561]], "relaxed_in": "r²SCAN", "starting_structure": "a calculated one from the Alexandria database"}, "values": {"sites": {"Tl": {"Vzz_1e21_V_per_m2": 6.76, "asymmetry": 0.0}, "Pa": {"Vzz_1e21_V_per_m2": -22.9, "asymmetry": 0.0, "Vzz_axis": "along c"}, "F": {"Vzz_1e21_V_per_m2": 2.76, "asymmetry": 0.51}}}, "ground_state": {"method": "r²SCAN", "program": "dft", "energy_above_hull_meV_per_atom": 62, "magnetic_order": "none"}, "notes_on_the_results": {"notes": ["The remaining notes are on the crystal's structure and ground state.", "The crystal lies 62 meV per atom above another structure of this formula, one from our own calculations in space group C2/m."]}, "run_times": {"this_property": ["r²SCAN single point with electric field gradients (8 atoms, 7×7×7 k-mesh, 800 eV cutoff): 68 s on 4 vCPUs (Intel Xeon)."]}}